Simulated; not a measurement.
{"formula": "Ti4OTe9I4", "space_group": "C2/c", "property": "effective masses", "method": {"name": "r²SCAN+rVV10 without spin–orbit coupling or phonons, as the bare bands' conductivity masses, averaged over each edge's carriers at 300 K", "program": "The DFT code and BoltzTraP2 26.3.1"}, "notes": ["A carrier's mass is the harmonic mean over directions.", "The distance to the next band is the least at one k-point, among the states within 0.1 eV of the edge.", "Spin–orbit coupling on its heavy atoms can change the masses markedly.", "Coordinates of k are in the reciprocal axes of the conventional cell.", "The remaining notes are on the crystal's structure and ground state.", "Without spin–orbit coupling, a narrow gap in r²SCAN+rVV10 of a compound of Sb, Te, Hg or Tl can be too wide as well as too narrow.", "With spin–orbit coupling a gap in r²SCAN+rVV10 is usually too narrow, so it needn't be nearer the real one than the gap without."], "caution": "Some of these results are doubtful; see the notes after them.", "structure": {"cell": {"a": 22.392, "b": 6.259, "c": 19.381, "beta": 123.93}, "sites": [["Ti", "8f", 0.0666, 0.0649, 0.3644], ["Ti", "8f", 0.0758, 0.3386, 0.2338], ["O", "4e", 0, 0.2025, 0.25], ["Te", "4e", 0, 0.7011, 0.25], ["Te", "8f", 0.0318, 0.3787, 0.4377], ["Te", "8f", 0.0519, 0.0211, 0.1215], ["Te", "8f", 0.168, 0.3845, 0.4069], ["Te", "8f", 0.1752, 0.0235, 0.3334], ["I", "8f", 0.149, 0.1653, 0.0086], ["I", "8f", 0.1691, 0.43, 0.7145]], "relaxed_in": "r²SCAN+rVV10", "starting_structure": "a calculated one from the Materials Project"}, "values": {"electron_mass_mₑ": 2.4, "electron_masses_by_direction_mₑ": {"at 5° from c": 1.1, "at 5° from the normal to the bc plane": 5.0, "along b": 10}, "electron_density_of_states_mass_mₑ": 2.8, "effective_density_of_conduction_states_at_300_K_per_cm3": 1.2e+20, "conduction_bottom_at": "Γ", "distance_to_the_next_conduction_band_eV": 0.07, "hole_mass_mₑ": 3.7, "hole_masses_by_direction_mₑ": {"along b": 1.7, "at 5° from [101]": 7.4, "at 5° from [10−1]": 12}, "hole_density_of_states_mass_mₑ": 5.2, "effective_density_of_valence_states_at_300_K_per_cm3": 3e+20, "valence_top_at": "near k = (0.02, 0.52, −0.12)", "distance_to_the_next_valence_band_eV": 0.0}, "ground_state": {"method": "r²SCAN+rVV10", "program": "dft", "energy_above_hull_meV_per_atom": 0, "magnetic_order": "none"}, "notes_on_the_results": {"notes": ["The gap of these bands, 0.59 eV, is well under HSE06's with spin–orbit coupling, 1.05, so their edges may be other states than the real ones, or have other shapes.", "The remaining notes are on the crystal's structure and ground state.", "The ground state's band edges weren't searched for again with spin–orbit coupling, so its gap with that may be too wide."], "on_the_method": {"known_error": "We have no test on bands as narrow as its holes', whose masses depend strongly on the functional, and whose real carriers often hop as small polarons."}}, "run_times": {"this_property": ["r²SCAN+rVV10 single point with band energies, 7 runs (36 atoms, 20 k-points): from 16 s (bands at 1 k-point) to 5.5 min (bands at 320 k-points) on 16 vCPUs (Intel Xeon), summing to 18 min.", "BoltzTraP2, band interpolation and Boltzmann transport (36 atoms, 11 bands, 468 irreducible k-points): 14 s on 4 vCPUs (AMD EPYC).", "Together these used 4.8 vCPU-hours."]}}